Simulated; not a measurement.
{"step": "Mo(HF)NF3* → MoNF3* + HF*", "face": "β-Mo₂N(001)", "about": "Part of a network of reactions for the thermal atomic layer deposition of Mo2N on itself. The slab was cut from the crystal at rev-vdW-DF2's lattice (a = 4.244, c = 7.987 Å), and is 10.3 Å thick, with its lowest 67% of atoms held and Mo and N outermost. In rev-vdW-DF2 it had the lowest surface energy of 12 endings with the film's own formula, of 8 low-index faces that aren't polar, each in its smallest cell. In rev-vdW-DF2's tests of this slab with Cl, CO and an adatom, a finer k-mesh than the energies' moved an energy of adsorption by up to 0.03 eV (1.3%), a wider cell (where the site was the same) by 0.01 eV (0.4%), and more held layers by 0.01 eV (0.6%), where the percentages are of those energies' mean size. In rev-vdW-DF2 3.5% of the bulk crystal's phonon modes are imaginary, down to 125i cm⁻¹, so it may distort, though this slab didn't. By that functional's static energies this ending would take up more N wherever the film is stable, so a lone fragment here binds to a face that would probably be partly covered. Vibrations are taken on a rigid slab, so by the reduced mass the stretch of a bond to one of its N, other than H's, can be a quarter or more too low. The film is taken to be this form of the crystal, though it may grow in another, or be amorphous.", "method": "Plane-wave PAW DFT in our DFT code. rev-vdW-DF2 made the structures and vibrations, from starts that learned potentials proposed, and r²SCAN+rVV10, optB88-vdW and RPBE are single points on those structures. optB88-vdW is close kin to rev-vdW-DF2, so their agreement shows little, and RPBE has no dispersion, so it binds large fragments too weakly. A star marks what is adsorbed. Each fragment is alone in its cell on a clean face, where a film that grows is crowded and rough. Energies are electronic, with no zero-point energy unless they say so. The slab is Mo72N36, with its lowest 72 atoms held, in a cell of 1.08 nm² by 27.5 Å, with a dipole correction. Its k-mesh is 2×2 shifted for structures and 3×3 shifted for energies, which are extrapolated from a Gaussian smearing of 0.2 eV. Each energy had a search for lower electronic states. rev-vdW-DF2's also tested for a magnet, and the other methods have spin only where it found one. Wavenumbers are with the slab held still, so by the reduced mass the stretch of a bond to one of its atoms is too low, by up to about half where that atom is much the lighter. Reactants and products are each at their lowest found, and apart, from runs that aren't among those timed here. Atoms count as bonded within 1.22 times the sum of their covalent radii plus 0.1 Å, and hollows of different stacking aren't told apart.", "search": "The learned potential PET-MAD began 18 scans and 40 guesses with the bonds half made, and refined the lowest, which it also tried at 24 other places. Another learned potential climbed from 32 copies of the lowest tops. DFT tried 2 of the lowest paths, and a lower one may exist. Moves between sites and conformers are taken to be faster than the step. One calculator jumped between all these structures, which is the likely cause of any warning on its trajectory's energy.", "known_errors": ["Against 15 barriers of small molecules on Ru, Rh, Ir and NiAl, derived from measurements (three are those of functionals that match molecular beams, one of them RPBE), the mean absolute error was 0.41 eV (46% of the mean size) in rev-vdW-DF2, 0.50 (55%) in r²SCAN+rVV10, 0.35 (39%) in optB88-vdW and 0.16 (18%) in RPBE. On average rev-vdW-DF2 put the 7 from the gas 0.56 eV (77%) too low, the 5 splittings on the surface 0.29 eV (31%) too low and the 3 recombinations 0.28 eV (22%) too high. In rev-vdW-DF2, 29 differences between them of over 0.2 eV (0.87 on average) were 58% off, and 86% had the right sign. So rev-vdW-DF2 missed our pass mark (0.2 eV and 25%, with differences under 50% off and 85% right in sign). RPBE met it. Trends between faces are barely tested. No measured case had a halogen, a precursor or a large ligand, or was on Mo or a silicide.", "In all 26 whole reactions that were checked against tabulated enthalpies (of metal halides, carbonyls and RuO₄), all four methods put the way from the gaseous precursor to the film too far uphill, by a mean 1.6 to 1.9 eV a molecule (47% to 57% of the mean size). Their spread doesn't show this error, and how it's shared among the steps is unknown.", "A random 162 steps were searched again on PET-MAD alone, about three times as hard and from another seed. In rev-vdW-DF2 its top was over 0.1 eV lower (about 14% of a typical barrier) in 24, and that much higher in 11. Only 10 of the lower ones were converged saddles that lead to the products, and those were at most 0.5 eV lower.", "As a test of the program alone, VASP made r²SCAN+rVV10 single points on the same structures for 1099 steps of smaller fragments without spin. Its barriers differed from our DFT code's by a mean 0.004 eV (0.6% of their mean size), and by at most 0.03."], "outcome": "The top is a saddle that was converged on DFT's forces, with a negative curvature along its mode. DFT relaxations from its two sides gave the structures before and after it. Those could stop at 0.05 eV/Å, so either may be a shelf and no true minimum.", "top_above_the_reactants_eV": {"rev-vdW-DF2": 0.23, "r²SCAN+rVV10": 0.3, "optB88-vdW": 0.22, "RPBE": 0.08, "range": "0.22 eV, 106% of their mean size (0.08 eV without RPBE)"}, "reaction_energy_eV": {"rev-vdW-DF2": -0.06, "r²SCAN+rVV10": -0.05, "optB88-vdW": -0.06, "RPBE": 0.04, "range": "0.10 eV, of values near zero (0.01 eV without RPBE)", "signs": "differ, but only by RPBE's"}, "rates": {"about": "By transition-state theory, at kT/h over the highest in free energy of the top and the two sides, with no tunnelling, diffusion or count of equivalent paths. Where two fragments meet, a constant is per site, and is to be multiplied by both coverages. The adsorbate's atoms vibrate harmonically on a rigid slab, with imaginary modes and those under 50 cm⁻¹ raised to that, which understates the entropy of what is loosely bound.", "°C": [200, 300, 400], "forward": {"rev-vdW-DF2_zero_point_change_to_the_top_eV": 0.0, "rev-vdW-DF2_prefactor_over_the_top_at_300_°C_per_s": "7.3e+12", "log10_rate_constant_per_s": {"rev-vdW-DF2": [10.4, 10.8, 11.2], "r²SCAN+rVV10": [9.7, 10.3, 10.7], "optB88-vdW": [10.5, 11.0, 11.3], "RPBE": [11.9, 12.2, 12.3], "range": [2.2, 1.9, 1.6], "range_without_RPBE": [0.8, 0.7, 0.6]}}, "backward": {"rev-vdW-DF2_zero_point_change_to_the_top_eV": 0.05, "rev-vdW-DF2_prefactor_over_the_top_at_300_°C_per_s": "5.9e+12", "log10_rate_constant_per_s": {"rev-vdW-DF2": [9.1, 9.8, 10.3], "r²SCAN+rVV10": [8.6, 9.3, 9.9], "optB88-vdW": [9.3, 9.9, 10.4], "RPBE": [11.8, 12.0, 12.1], "range": [3.2, 2.7, 2.2], "range_without_RPBE": [0.7, 0.6, 0.5]}}}, "in_rev-vdW-DF2": {"apart": {"Mo(HF)NF3*": "Mo to 4 Mo; F to 1 Mo (×3); N to 1 Mo", "MoNF3*": "Mo to 4 Mo; F to 1 Mo (×3); N to 1 Mo", "HF*": "F to 1 Mo"}, "along_the_path": {"before": {"eV_against_the_top_on_the_structures_mesh": -0.12, "parting_Mo1–F2_Å": 2.49, "bonded": "Mo to 4 Mo; F to 1 Mo (×3); N to 1 Mo"}, "top": {"eV_against_the_top_on_the_structures_mesh": 0.0, "parting_Mo1–F2_Å": 3.58, "bonded": "Mo to 4 Mo; F to 1 Mo (×3); N to 1 Mo"}, "after": {"eV_against_the_top_on_the_structures_mesh": -0.52, "parting_Mo1–F2_Å": 4.3, "bonded": "Mo to 4 Mo; F to 1 Mo (×4); N to 1 Mo"}}, "at_the_top": {"bonds_to_the_slab_Å": {"Mo1–Mo(s)": [2.72, 2.78, 2.8, 2.96], "F4–Mo(s)": [2.1], "F5–Mo(s)": [2.12], "F6–Mo(s)": [2.09], "N7–Mo(s)": [2.02]}, "own_bonds_Å": {"F2–H3": 0.94, "Mo1–F4": 2.19, "Mo1–F5": 2.07, "Mo1–F6": 2.04, "Mo1–N7": 1.75}, "bader_charge_e": -1.57, "bader_charges_e": {"Mo1": 1.49, "F2": -0.73, "H3": 0.71, "F4": -0.71, "F5": -0.71, "F6": -0.67, "N7": -0.96}, "work_function_eV": {"clean": 4.15, "with_it": 5.35}, "d_band_centre_of_the_bonded_atoms_when_clean_eV": -0.3, "largest_move_of_a_slab_atom_Å": 0.12, "wavenumbers_cm-1": "31i 13 113 120 126 165 192 206 217 266 312 345 348 403 434 447 454 479 552 834 3737", "structure_Å": "Mo1 0.00 0.00 1.68; F2 -1.53 1.52 4.53; H3 -1.72 1.63 3.62; F4 -1.56 -1.52 1.85; F5 -1.61 1.29 1.89; F6 1.27 -1.58 1.87; N7 1.23 1.24 1.78; Mo(s) 1.37 1.38 -0.22; Mo(s) -1.61 -1.57 -0.25; Mo(s) -1.56 1.34 -0.22; Mo(s) 1.31 -1.55 -0.22"}}, "notes_on_the_results": {"doubts": ["The minimum just after the top lies 0.24 eV below the products apart, so the way back from there is that much higher."]}, "run_times": ["a search for a fragment's poses with the learned potential PET-MAD (115 atoms): 948 s on 16 vCPUs (AMD EPYC).", "a search for a step's saddles with the learned potential PET-MAD (115 atoms): 973 s on 16 vCPUs (Intel Xeon).", "rev-vdW-DF2 search for a saddle and its ends in our DFT code, with the learned potential PET-MAD choosing the steps, 2 runs (115 atoms): 979 to 1,381 s each on 16 vCPUs (AMD EPYC, Intel Xeon).", "rev-vdW-DF2 relaxation of a slab in our DFT code (108 atoms): 56 s on 16 vCPUs (AMD EPYC).", "rev-vdW-DF2 single point on a slab in our DFT code, with a search for lower electronic states, 3 runs (108 to 115 atoms): 31 to 1,487 s each on 16 vCPUs (AMD EPYC, Intel Xeon).", "r²SCAN+rVV10 single point on a slab in our DFT code, with a search for lower electronic states, 2 runs (108 to 115 atoms): 227 to 819 s each on 16 vCPUs (AMD EPYC, Intel Xeon).", "optB88-vdW single point on a slab in our DFT code, with a search for lower electronic states, 2 runs (108 to 115 atoms): 95 to 96 s each on 16 vCPUs (Intel Xeon).", "RPBE single point on a slab in our DFT code, with a search for lower electronic states, 2 runs (108 to 115 atoms): 122 to 182 s each on 16 vCPUs (Intel Xeon).", "searches for saddles and their ends with a learned potential, and not DFT (115 atoms): 36 s on one shared H100.", "rev-vdW-DF2 force constants of an adsorbate by finite differences in our DFT code, 2 runs (115 atoms): 410 to 478 s each on 16 vCPUs (AMD EPYC)."]}